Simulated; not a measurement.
{"formula": "La2Fe", "space_group": "Pnma", "property": "plasma frequency and Fermi velocity", "method": {"name": "r²SCAN", "program": "The DFT code and BoltzTraP2 26.3.1", "known_error": "In our tests on 28 metals, its plasma frequencies missed the measured ones by 13% in the median and were mostly too high, most of all in the magnets Fe and FeSn, at 1.7 and 2.6 times the measured."}, "notes": ["BoltzTraP2 interpolated the bands from 744 irreducible k-points. The sums over the Fermi surface are at 300 K, without spin–orbit coupling. The plasma frequency is Drude's, unscreened. All electrons are taken to have one mean free path λ, which isn't calculated. Correlations that make electrons heavier are left out.", "These are the figures of the magnetic order that is given, and can change much with that order.", "The remaining notes are on the crystal's structure and ground state.", "r²SCAN puts the magnetic metals Cr, Fe and Co too low in energy beside many of their compounds, so one that has been made can seem unstable, most of all where that element is among its competing phases.", "r²SCAN can give a metal moments that are too large, or that the real one lacks, and can choose the wrong order."], "structure": {"cell": {"a": 7.543, "b": 5.175, "c": 8.672}, "sites": [["La", "4c", 0.0289, 0.25, 0.1644], ["La", "4c", 0.1317, 0.25, 0.6026], ["Fe", "4c", 0.2556, 0.25, 0.9088]], "relaxed_in": "r²SCAN", "starting_structure": "a calculated one from the Alexandria database"}, "values": {"plasma_frequency_eV": 2.04, "rms_fermi_velocity_1e5_m_per_s": 2.38, "resistivity_times_mean_free_path_1e-16_ohm_m2": 29.8, "lowest_plasma_frequency_eV": 1.77, "highest_plasma_frequency_eV": 2.24, "resistivity_times_mean_free_path_along_best_axis_1e-16_ohm_m2": 26.2, "resistivity_times_mean_free_path_along_worst_axis_1e-16_ohm_m2": 36.7}, "ground_state": {"method": "r²SCAN", "program": "dft", "energy_above_hull_meV_per_atom": 205, "magnetic_order": "antiferromagnetic"}, "notes_on_the_results": {"notes": ["The plasma frequency is 2.24 eV along c, 2.08 along b and 1.77 along a, with a root mean square of 2.04. On their own k-mesh, these sums have 0.79 states per eV and atom at the Fermi level.", "The resistivity times λ is 26.2 × 10⁻¹⁶ Ω m² along c, 28.4 along b and 36.7 along a, with a harmonic mean of 29.8."]}, "run_times": {"this_property": ["r²SCAN single point with band energies, 8 runs (12 atoms, 280 k-points, spin-polarised): from 56 s (bands at 280 k-points) to 3.2 min (bands at 320 k-points) on 16 vCPUs, summing to 14 min.", "BoltzTraP2, band interpolation and Boltzmann transport, 4 runs (12 atoms, 20 bands): from 6 s (52 irreducible k-points) to 9 s (744 irreducible k-points) on 4 vCPUs (AMD EPYC), summing to 28 s.", "Together these used 3.7 vCPU-hours."]}}